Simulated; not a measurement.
{"formula": "ThRh2", "space_group": "P6_3/mmc", "property": "phonon spectrum", "method": {"name": "harmonic phonons by finite displacements in r²SCAN", "program": "The DFT code for the forces and phonopy 4.13 for the interpolation, with our own scripts for the force constants and sums", "known_error": "In our tests on crystals that r²SCAN makes metals without moments, the entropy at 298 K was typically 2% from the measured one and at worst 13% too low (13 crystals), the highest optical frequency at Γ, without any longitudinal shift, typically 4% and at worst 14% (14), and the zone's boundary wasn't tested."}, "notes": ["The force constants are from frozen waves at 8 distinct wavevectors, on a superlattice that is at least 11 Å across.", "The electrons are smeared by 0.15 eV, which weakens any anomaly that comes from the Fermi surface.", "The sums over the modes are given whether or not the crystal survives to each temperature, and leave out anharmonicity, thermal expansion and the electrons' part.", "The k-points can move a metal's low modes far: in our tests a denser mesh raised one by half in one metal, and made a large imaginary one real in another.", "An instability that the Fermi surface causes between the calculated wavevectors could be missed, as could a weak one to a uniform strain.", "The Debye temperature is that of a Debye spectrum with the same mean frequency, and can lie far from the usual one, which rests on the sound waves.", "The dispersion's lines are in the reciprocal axes of the conventional cell, and run from Γ up to the wave that doubles the primitive cell. A point with * is interpolated, which is least sure for the lowest branches, and can make a real mode imaginary.", "The vibrations are calculated without spin–orbit coupling, which can shift them with such heavy atoms."], "structure": {"cell": {"a": 4.704, "c": 5.926}, "sites": [["Th", "2c", "1/3", "2/3", 0.25], ["Rh", "2a", 0, 0, 0], ["Rh", "2d", "1/3", "2/3", 0.75]], "relaxed_in": "r²SCAN", "starting_structure": "a measured one from the Crystallography Open Database"}, "values": {"has_imaginary_modes": false, "highest_frequency_cm-1": 157, "optical_frequencies_at_gamma_cm-1": [61, 61, 79, 79, 80, 93, 98, 98, 115, 115, 130, 130, 130, 140, 146], "frequencies_at_zone_boundary_cm-1": {"M": [39, 52, 57, 57, 68, 73, 90, 95, 98, 106, 119, 131, 133, 140, 143, 144, 144, 151], "A": [41, 41, 41, 41, 87, 87, 87, 87, 99, 99, 120, 120, 124, 124, 125, 125, 125, 125], "L": [48, 48, 73, 73, 78, 78, 94, 94, 101, 101, 119, 119, 130, 130, 140, 140, 152, 152]}, "dispersion_cm-1": {"(ζ, 0, 0)": {"ζ = 0": [0, 0, 0, 61, 61, 79, 79, 80, 93, 98, 98, 115, 115, 130, 130, 130, 140, 146], "ζ = 1/8*": [13, 16, 39, 61, 68, 75, 79, 84, 90, 93, 94, 122, 123, 130, 132, 137, 141, 146], "ζ = 1/4*": [25, 31, 58, 71, 73, 76, 79, 86, 88, 91, 93, 131, 132, 132, 137, 139, 144, 153], "ζ = 3/8*": [35, 45, 54, 66, 71, 74, 91, 93, 95, 96, 108, 132, 133, 140, 142, 142, 142, 156], "ζ = 1/2": [39, 52, 57, 57, 68, 73, 90, 95, 98, 106, 119, 131, 133, 140, 143, 144, 144, 151]}, "(ζ, ζ, 0)": {"ζ = 0": [0, 0, 0, 61, 61, 79, 79, 80, 93, 98, 98, 115, 115, 130, 130, 130, 140, 146], "ζ = 1/6": [28, 35, 59, 70, 77, 78, 82, 89, 91, 92, 92, 131, 132, 134, 135, 143, 144, 156], "ζ = 1/4*": [35, 50, 62, 64, 79, 81, 89, 90, 91, 109, 111, 130, 133, 139, 140, 141, 150, 153], "ζ = 1/3": [36, 59, 59, 67, 85, 87, 87, 88, 88, 120, 120, 129, 136, 136, 138, 138, 146, 153], "ζ = 1/2": [39, 52, 57, 57, 68, 73, 90, 95, 98, 106, 119, 131, 133, 140, 143, 144, 144, 151]}, "(0, 0, ζ)": {"ζ = 0": [0, 0, 0, 61, 61, 79, 79, 80, 93, 98, 98, 115, 115, 130, 130, 130, 140, 146], "ζ = 1/8*": [11, 11, 29, 60, 60, 80, 80, 84, 95, 97, 97, 116, 116, 130, 130, 130, 139, 144], "ζ = 1/4*": [21, 21, 55, 55, 56, 81, 81, 94, 94, 94, 103, 119, 119, 129, 129, 129, 134, 138], "ζ = 3/8*": [31, 31, 49, 49, 81, 83, 83, 91, 91, 102, 111, 122, 122, 127, 127, 127, 127, 129], "ζ = 1/2": [41, 41, 41, 41, 87, 87, 87, 87, 99, 99, 120, 120, 124, 124, 125, 125, 125, 125]}}, "density_of_states": {"bin_width_cm-1": 10, "percent_of_modes": [0, 0, 1, 3, 4, 6, 4, 13, 8, 11, 6, 6, 10, 11, 12, 4]}, "mean_frequency_cm-1": 101, "mean_frequency_by_element_cm-1": {"Th": 92, "Rh": 105}, "debye_temperature_of_the_mean_frequency_K": 193, "widest_gap_cm-1": 0, "zero_point_energy_meV_per_atom": 18.7, "vibrational_free_energy_meV_per_atom": {"50 K": 17, "100 K": 10, "200 K": -19, "298 K": -61, "600 K": -232, "1000 K": -519}, "vibrational_entropy_J_per_K_mol_atoms": {"50 K": 7.8, "100 K": 19.8, "200 K": 35.5, "298 K": 45.1, "600 K": 62.3, "1000 K": 75.0}, "isochoric_heat_capacity_J_per_K_mol_atoms": {"50 K": 13.2, "100 K": 20.8, "200 K": 23.8, "298 K": 24.4, "600 K": 24.8, "1000 K": 24.9}, "isochoric_specific_heat_at_298_K_J_per_g_K": 0.167, "mean_on_site_force_constant_N_per_m": {"Th": 136, "Rh": 72}, "rms_displacement_along_one_axis_at_298_K_Å": {"Th": 0.09, "Rh": 0.103}, "rms_displacement_along_one_axis_at_0_K_Å": {"Th": 0.032, "Rh": 0.042}, "rms_displacement_by_axis_at_298_K_Å": {"Th": {"c": 0.082, "perpendicular to c": 0.094}, "Rh": {"c": 0.088, "perpendicular to c": 0.11}}}, "ground_state": {"method": "r²SCAN", "program": "dft", "energy_above_hull_meV_per_atom": 16, "magnetic_order": "none"}, "notes_on_the_results": {"notes": ["The zone's boundary is listed only where a wave doubles the cell. The softest mode there has 71% of its kinetic energy on Th and 29% on Rh, and moves the atoms mostly perpendicular to c.", "The spectrum has no gap wider than 6 cm⁻¹."]}, "run_times": {"this_property": ["r²SCAN single point (6 atoms, 1,080 k-points): 37 s on 4 vCPUs (Intel Xeon).", "r²SCAN single point, 26 runs: from 18 s (6 atoms, 1,080 k-points) to 7.7 min (36 atoms, 180 k-points) on 16 vCPUs, summing to 62 min.", "phonopy, phonon spectrum and thermal properties from given force constants (6 atoms): 2 s on 4 vCPUs (AMD EPYC).", "phonopy, phonon density of states from given force constants (6 atoms): 2 s on 4 vCPUs (AMD EPYC).", "phonopy, phonon dispersion from given force constants (6 atoms): 2 s on 4 vCPUs (AMD EPYC).", "Together these used 17 vCPU-hours."]}}